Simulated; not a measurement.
{"step": "Al(C2H5)3* → Al(C2H5)2* + C2H5*", "covered_by": "CH2CHCH2*, 2 in the cell, or 2.2 a nm²", "face": "CoAl(110)", "about": "Part of a network of reactions for the thermal atomic layer deposition of CoAl on itself. The slab was cut from the crystal at rev-vdW-DF2's lattice (a = 2.839 Å), and is 6.2 Å thick, with its lowest 50% of atoms held and Al and Co outermost. It's the face that NiAl and RhAl have lowest in rev-vdW-DF2, and its surface energy is 5% above that of CoAl's own lowest, (210), at the middle of the film's range of chemical potentials. In rev-vdW-DF2's tests of this slab with Cl, CO and an adatom, a finer k-mesh than the energies' moved an energy of adsorption by up to 0.02 eV (0.8%), a wider cell (where the site was the same) by 0.006 eV (0.3%), and more held layers by 0.04 eV (1.9%), where the percentages are of those energies' mean size. The clean slab has no moment in rev-vdW-DF2, but r²SCAN+rVV10 has a magnetic state that is 41 meV an atom lower, which isn't used.", "method": "Plane-wave PAW DFT in our DFT code. rev-vdW-DF2 made the structures and vibrations, from starts that learned potentials proposed, and r²SCAN+rVV10, optB88-vdW and RPBE are single points on those structures. optB88-vdW is close kin to rev-vdW-DF2, so their agreement shows little. RPBE has no dispersion, so it binds large fragments too weakly, to the slab and to each other. A star marks what is adsorbed. Energies are electronic, with no zero-point energy unless they say so. PET-MAD ran with D3 dispersion. The slab is Al32Co32, with its lowest 32 atoms held, in a cell of 0.91 nm² by 25 Å, with a dipole correction. Its k-mesh is 2×2 shifted for structures and 3×3 shifted for energies, which are extrapolated from a Gaussian smearing of 0.2 eV. Each energy had a search for lower electronic states. rev-vdW-DF2's also tested for a magnet, and the other methods have spin only where it found one. In a bond or a structure the slab's atoms are marked (s) and the layer's (l), and z is from the slab's highest atom under the layer alone. Atoms count as bonded within 1.22 times the sum of their covalent radii plus 0.1 Å, and hollows of different stacking aren't told apart. Wavenumbers are with the slab held still, so by the reduced mass the stretch of a bond to one of its atoms is too low, by up to about half where that atom is much the lighter. The layer is held still too, so the stretch of a heavy atom's bond to one of its light atoms can be several times too low. The layer's copies are spectators, and whatever the equation names is added to them. Every structure has that same count, which stay whole on the slab but are arranged anew, and its energy is taken against the layer alone, as its own search arranged it, which needn't be the lowest way. What is added can squeeze the spectators into the rest of a small cell, which can cost more than on a wide face at this coverage. Only a metal atom that is added, bare or in a complex, may bond to spectators, and not if one of its ligands is their like. Any other bond to one counts as another species, and so as another step. Whether such a layer would form, or last at a process's temperature, isn't tested here. Each reactant and product is at its lowest found, in a cell of its own with the whole layer. But Al(C2H5)3* was sought by landing the free molecule, so a lower form may lie behind a barrier. A path may pass through such a form, and the values still count from the given one.", "the_layer_alone_in_rev-vdW-DF2": {"copies_by_their_bonds": {"C to 1 Co (×3)": 2}}, "search": "The learned potential PET-MAD began 18 scans and 40 guesses with the bonds half made, tried tops in 96 further arrangements of the spectators, and refined the lowest. DFT tried 2 of its lowest paths, and a lower one may exist. Moves between sites, of the spectators too, are taken to be faster than the step.", "known_errors": ["Against 15 barriers of small molecules on Ru, Rh, Ir and NiAl, derived from measurements (three are those of functionals that match molecular beams, one of them RPBE), the mean absolute error was 0.41 eV (46% of the mean size) in rev-vdW-DF2, 0.50 (55%) in r²SCAN+rVV10, 0.35 (39%) in optB88-vdW and 0.16 (18%) in RPBE. On average rev-vdW-DF2 put the 7 from the gas 0.56 eV (77%) too low, the 5 splittings on the surface 0.29 eV (31%) too low and the 3 recombinations 0.28 eV (22%) too high. In rev-vdW-DF2, 29 differences between them of over 0.2 eV (0.87 on average) were 58% off, and 86% had the right sign. So rev-vdW-DF2 missed our pass mark (0.2 eV and 25%, with differences under 50% off and 85% right in sign). RPBE met it. Trends between faces are barely tested. No measured case had a halogen, a precursor or a large ligand, or was on Mo or a silicide.", "In all 26 whole reactions that were checked against tabulated enthalpies (of metal halides, carbonyls and RuO₄), all four methods put the way from the gaseous precursor to the film too far uphill, by a mean 1.6 to 1.9 eV a molecule (47% to 57% of the mean size). Their spread doesn't show this error, and how it's shared among the steps is unknown.", "That check is of clean faces. Among spectators only two values were checked, water's binding among O on Ru and CO's barrier to burning among O on Rh (with 0.44 of a layer, against the measured 0.5), and the mean absolute error was 0.18 eV (20% of the mean size) in rev-vdW-DF2, 0.33 (37%) in r²SCAN+rVV10, 0.18 (21%) in optB88-vdW and 0.27 (30%) in RPBE. These are too few for a pass.", "A lower arrangement may exist. A fragment that is no step's reactant has seldom had such a start.", "Of 161 random states and tops on covered faces, a search twice as long from another seed found one lower by over 0.1 eV for 29 (18%), by 1.12 eV at most, and only a higher one for 25. It found one for 1 of the 2 that had none.", "In 14 random cases with no spin in the narrower cells, VASP's r²SCAN+rVV10 gave the saddles' heights over their two ends within 0.008 eV of this program's on average (1.0% of their mean size), and 0.04 eV at worst."], "outcome": "On the lowest proposed path DFT found no saddle, and its start relaxed straight to the products. The top is no stationary point: DFT relaxed it with its reacting coordinates held where PET-MAD's path was highest, and with springs on any other bond within the adsorbate that was about to part.", "top_above_the_reactants_eV": {"covered": {"r²SCAN+rVV10": -0.05, "optB88-vdW": 0.21, "RPBE": 0.42}}, "top_above_the_free_molecule_eV": {"covered": {"r²SCAN+rVV10": -1.31, "optB88-vdW": -1.01, "RPBE": 1.15, "signs": "differ, but only by RPBE's"}}, "entrance": "PET-MAD pressed the molecule through the layer onto the slab and lifted it off in several ways, and DFT relaxed only the highest point of the lowest one or two, with the height of its centre held and springs that keep its bonds from stretching far, which can raise it. A point whose layer then moved by over 0.8 Å is passed over, so the easiest way in may be lower. It lay 3.1 Å from the slab, and at -0.46 eV against the free molecule in rev-vdW-DF2. So no clear barrier over the gas was seen, but the potential may hide one further in. The layer moved by up to 0.5 Å in that relaxation, so a point further in may lie higher.", "rates": {"about": "By transition-state theory, at kT/h over the highest in free energy of the top and the two sides, with no tunnelling, diffusion or count of equivalent paths. Where two fragments meet, a constant is per site, and is to be multiplied by both coverages. The adsorbate's atoms vibrate harmonically on a rigid slab, with imaginary modes and those under 50 cm⁻¹ raised to that, which understates the entropy of what is loosely bound. They leave out the layer's own vibrations and the entropy of its arrangements. The products apart have no energy here, so no rise to them is counted.", "°C": [200, 300, 400], "forward": {"rev-vdW-DF2_zero_point_change_to_the_top_eV": 0.04, "rev-vdW-DF2_prefactor_over_the_top_at_300_°C_per_s": "2.1e+11", "log10_rate_constant_per_s": {"rev-vdW-DF2": [9.8, 10.0, 10.2], "r²SCAN+rVV10": [11.4, 11.4, 11.4], "optB88-vdW": [8.7, 9.1, 9.4], "RPBE": [6.4, 7.2, 7.8], "range": [5.0, 4.2, 3.6], "range_without_RPBE": [2.7, 2.3, 2.0]}}, "from_the_gas": {"about": "Of an ideal gas that is trapped at every collision, and then either leaves or takes this step, on 15 sites a nm². It assumes a free way to where the path begins, which may be a ready hole in the layer, so the real chance may be orders of magnitude lower.", "collisions_per_site_and_s_at_10_Pa": [7600.0, 6900.0, 6300.0], "log10_chance_per_collision_if_the_way_in_is_free": {"rev-vdW-DF2": [0.0, -0.1, -0.7], "r²SCAN+rVV10": [0.0, 0.0, 0.0], "optB88-vdW": [0.0, -0.1, -0.7], "RPBE": [-20.6, -18.4, -16.7], "range": [20.6, 18.4, 16.7], "range_without_RPBE": [0.0, 0.1, 0.7]}}}, "in_rev-vdW-DF2": {"apart": {"Al(C2H5)3*": "Al to 2 Al and 1 Co"}, "along_the_path": {"top": {"eV_against_the_top_on_the_structures_mesh": 0.0, "parting_Al1–C9_Å": 2.57, "bonded": "Al to 1 Al and 1 Co; C to 1 Co"}, "after": {"eV_against_the_top_on_the_structures_mesh": -0.1, "parting_Al1–C9_Å": 3.32, "bonded": "Al to 1 Al and 1 Co; C to 1 Co"}}, "at_the_top": {"bonds_to_the_slab_Å": {"Al1–Co(s)": [2.36], "Al1–Al(s)": [2.9], "C9–Co(s)": [2.08]}, "own_bonds_Å": {"Al1–C2": 2.02, "C2–C5": 1.54, "Al1–H11": 1.96, "C9–C12": 1.54, "Al1–C16": 2.04, "C16–C19": 1.52}, "bader_charge_e": 0.15, "bader_charges_e": {"Al1": 2.04, "C2": -0.61, "C5": 0.04, "C9": -0.27, "C12": 0.0, "C16": -0.61, "C19": 0.01}, "work_function_eV": {"the_layer_alone": 4.2, "with_it": 4.14}, "wavenumbers_cm-1": "47 63 88 102 105 117 141 148 168 189 198 221 248 261 272 298 308 333 380 502 512 560 616 622 848 882 900 924 931 940 961 983 996 1139 1151 1156 1167 1211 1217 1325 1360 1362 1373 1393 1403 1412 1424 1427 1446 1458 1470 2653 2775 2863 2884 2894 2906 2921 2934 2946 2951 2962 2969 2978 2987 3006", "to_the_nearest_spectators_Å": ["H17–H(l) 1.82", "H10–H(l) 1.90"], "structure_Å": "Al1 0.00 0.00 2.12; C2 0.35 -1.33 3.60; H3 -0.71 -1.54 3.84; H4 0.76 -2.30 3.28; C5 1.06 -0.89 4.89; H6 2.15 -0.90 4.78; H7 0.78 0.14 5.19; H8 0.82 -1.55 5.74; C9 1.99 1.62 2.18; H10 2.14 2.69 2.39; H11 1.11 1.45 2.85; C12 3.14 0.81 2.81; H13 3.26 1.04 3.88; H14 2.97 -0.28 2.73; H15 4.12 0.98 2.32; C16 -1.23 1.29 3.12; H17 -0.91 2.34 2.98; H18 -0.95 1.06 4.17; C19 -2.74 1.18 2.99; H20 -3.29 1.84 3.69; H21 -3.11 0.16 3.16; H22 -3.09 1.46 1.96; Al(s) -0.81 1.73 -0.06; Co(s) 0.03 -0.57 -0.17; Co(s) 1.67 1.66 0.12; H(l) -2.12 3.60 2.47; H(l) 4.01 2.95 2.36"}}, "notes": ["On the clean face's lowest proposed path DFT found no saddle, as it only falls towards the products, so there is no top to compare.", "Where a top lies below the reactants or the products, the barrier is only the rise to the higher of those.", "In RPBE the reactant lies above the free molecule at this structure, so barriers and rates from that state mean little there."], "doubts": ["Some of these results are doubtful; see the notes after them."], "notes_on_the_results": {"doubts": ["In rev-vdW-DF2 1 of 7 starts of Al(C2H5)3* didn't stay as they were. The lowest of those became Al(C2H5)2* + C2H5*, 0.11 eV below the given state, which may be short-lived.", "In rev-vdW-DF2 4 of 5 starts of Al(C2H5)3* on the clean face didn't stay as they were. The lowest of those became Al(C2H5)2* + C2H5*, 0.38 eV below the given state, which may be short-lived."]}, "run_times": ["a search for a fragment's layers with the learned potential PET-MAD (128 atoms): 2,204 s on 16 vCPUs (AMD EPYC).", "anneals by molecular dynamics, and relaxations with a learned potential, and not DFT (80 atoms): 141 s on one shared H100.", "relaxations with a learned potential, and not DFT (80 atoms): 2 s on one shared H100.", "rev-vdW-DF2 relaxation of a slab in our DFT code, 5 runs (80 atoms): 71 to 171 s each on 16 vCPUs (AMD EPYC, Intel Xeon).", "rev-vdW-DF2 single point on a slab in our DFT code, with a search for lower electronic states, 3 runs (80 to 102 atoms): 80 to 601 s each on 16 vCPUs (AMD EPYC, Intel Xeon).", "a search for a fragment's poses with the learned potential PET-MAD (86 atoms): 1,463 s on 16 vCPUs (AMD EPYC).", "a search for a step's saddles with the learned potential PET-MAD, 2 runs (86 to 102 atoms): 1,149 to 2,436 s each on 16 vCPUs (AMD EPYC, Intel Xeon).", "a search for a fragment's poses among spectators with the learned potential PET-MAD (102 atoms): 1,754 s on 16 vCPUs (Intel Xeon).", "rev-vdW-DF2 search for a saddle and its ends in our DFT code, with the learned potential PET-MAD choosing the steps (102 atoms): 697 s on 16 vCPUs (AMD EPYC).", "r²SCAN+rVV10 single point on a slab in our DFT code, with a search for lower electronic states, 2 runs (80 to 102 atoms): 140 to 152 s each on 16 vCPUs (AMD EPYC, Intel Xeon).", "optB88-vdW single point on a slab in our DFT code, with a search for lower electronic states, 2 runs (80 to 102 atoms): 48 to 54 s each on 16 vCPUs (AMD EPYC, Intel Xeon).", "RPBE single point on a slab in our DFT code, with a search for lower electronic states, 2 runs (80 to 102 atoms): 30 to 31 s each on 16 vCPUs (AMD EPYC).", "rev-vdW-DF2 force constants of an adsorbate by finite differences in our DFT code, 4 runs (102 atoms): 284 to 473 s each on 16 vCPUs (AMD EPYC, Intel Xeon)."]}